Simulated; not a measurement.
{"formula": "CaMgTi2O6", "space_group": "R3", "property": "dielectric response", "method": {"name": "r²SCAN perturbation theory, at 0 K", "program": "dft", "known_error": "In our tests against measurements, in r²SCAN, electronic permittivities under 5, in transition metals' compounds, were typically 10% off (4 crystals), and static ones under 20 were 4% off (85, mostly measured at room temperature)."}, "notes": ["The indices and the reflectance, at normal incidence, hold well below the gap and above the vibrations, and the polarisability is by Clausius and Mossotti's relation. A single permittivity is a mean over directions, and the single index and the reflectance follow from the mean electronic permittivity. The principal indices are listed lowest first, and the birefringence is their spread.", "Tensors have x along a and y in the plane of a and b, and a Born tensor is that of the atom at its site's listed position, with a row for each direction of the field. An element's sites are numbered in the structure's order.", "The listed frequencies are harmonic, at Γ and transverse, with each degenerate set given once. Stability away from Γ wasn't calculated.", "The static permittivity is for a cell that keeps its shape, so it leaves out any part from a piezoelectric strain.", "The remaining notes are on the crystal's structure and ground state.", "In a wide-gap oxide of Ti, V, Nb, Ta, Mo or W, the gap in r²SCAN is typically 0 to 15% below the measured edge of absorption, by our tests."], "caution": "Some of these results are doubtful; see the notes after them.", "structure": {"cell": {"a": 5.182, "c": 14.279}, "sites": [["Ca", "3a", 0, 0, 0], ["Mg", "3a", 0, 0, 0.2767], ["Ti", "3a", 0, 0, 0.487], ["Ti", "3a", 0, 0, 0.7812], ["O", "9b", 0.0156, 0.4181, 0.0527], ["O", "9b", 0.0248, 0.6805, 0.5417]], "relaxed_in": "r²SCAN", "starting_structure": "a calculated one, made by putting other elements into a structure from the Materials Project or the Crystallography Open Database and relaxing it with the learned potential PET-OMat"}, "values": {"static_permittivity": 18.6, "electronic_permittivity": 4.42, "ionic_permittivity": 14.2, "refractive_index": 2.1, "principal_refractive_indices": [1.925, 2.184, 2.184], "birefringence": 0.259, "reflectance_below_the_gap": 0.126, "electronic_polarisability_Å3_per_formula_unit": 14.1, "static_permittivity_tensor": [[21.7, 0, 0], [0, 21.7, 0], [0, 0, 12.2]], "electronic_permittivity_tensor": [[4.77, 0, 0], [0, 4.77, 0], [0, 0, 3.71]], "born_charges_e": [{"site": "Ca", "mean": 2.64, "tensor": [[2.58, 0.03, 0], [-0.03, 2.58, 0], [0, 0, 2.76]]}, {"site": "Mg", "mean": 2.46, "tensor": [[2.31, -0.02, 0], [0.02, 2.31, 0], [0, 0, 2.75]]}, {"site": "Ti1", "mean": 4.67, "tensor": [[5.49, -0.12, 0], [0.12, 5.49, 0], [0, 0, 3.01]]}, {"site": "Ti2", "mean": 4.65, "tensor": [[5.52, 0.2, 0], [-0.2, 5.52, 0], [0, 0, 2.93]]}, {"site": "O1", "mean": -2.43, "tensor": [[-3.39, -0.73, 0.46], [-0.66, -2.01, -0.24], [0.44, -0.29, -1.88]]}, {"site": "O2", "mean": -2.38, "tensor": [[-2.77, 0.87, -0.04], [0.86, -2.43, 0.51], [0.01, 0.53, -1.93]]}], "infrared_active_frequencies_cm-1": [193, 239, 248, 265, 294, 300, 313, 342, 349, 378, 426, 466, 490, 507, 528, 623, 675, 747], "permittivity_that_each_adds": [0.48, 0.76, 0.55, 2.1, 4.39, 0.96, 0.38, 0.64, 0.15, 0.1, 1.48, 0.07, 0.28, 0.45, 1.22, 0.05, 0.04, 0.05], "other_optical_frequencies_cm-1": [], "highest_polar_longitudinal_frequency_cm-1": 786}, "ground_state": {"method": "r²SCAN", "program": "dft", "energy_above_hull_meV_per_atom": 33, "magnetic_order": "none"}, "notes_on_the_results": {"notes": ["The k-mesh may be coarse for the vibrations. It wasn't refined further, since a small error in their forces would change the static permittivity by under 4%.", "Of the 14.2 that the ions add to the mean permittivity, 4.39 comes from the vibration at 294 cm⁻¹ (kinetic energy 58% O, 22% Ca and 18% Ti), 2.10 from that at 265 cm⁻¹ (70% O, 16% Ti and 11% Mg) and 1.48 from that at 426 cm⁻¹ (87% O and 11% Ti). The lowest vibration that adds 0.1 or more is at 193 cm⁻¹ (50% Ca, 30% Ti and 15% O), and adds 0.48. The polar vibrations' mean frequency, weighted by what each adds and taken over inverse squares, is 304 cm⁻¹.", "The lowest optical vibration's kinetic energy is 50% Ca, 30% Ti and 15% O, and the highest one's 95% O."]}, "run_times": {"this_property": ["r²SCAN DFPT Γ-point phonons, permittivity and Born charges with their ground state (10 atoms, 98 k-points, further k-points of its own for the field's response): 17 s on 16 vCPUs (AMD EPYC)."]}}